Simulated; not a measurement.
{"series": "Selective deposition: each precursor on a layer of butanal on bare cubic TaN(100), distorted", "what_changes": "the precursor", "about": "These values are gathered from the members' own records, and the series may have further members that aren't given here. A pair of members is compared in the methods that have both. The methods disagree on it if two put it in opposite orders, each by more than any stated margin, and it's otherwise too close to tell if one is within that margin. Signs are counted likewise. A percentage is null where the mean size is within the margin. Agreement between methods doesn't show that they're right.", "quantities": [{"quantity": "the whole precursor's adsorption energy on the full layer, in eV", "methods_and_checks": ["Plane-wave PAW DFT on slabs in the DFT code. Learned potentials proposed the structures, r²SCAN+rVV10 converged them, and any other method is a single point on those. Energies have no zero-point terms. Each member has the fastest of its searched reactions, by transition-state theory at 250 °C and 10 Pa, so the sort can change along the series. A product can fall back until its by-product leaves, or until a further step uses it up, which is assumed to take a second. An H atom that splits off an arriving molecule on a metal is assumed not to return. The layer is one packing in a small periodic cell, on an ideal slab, and a missing molecule repeats in every cell. A real layer has a range of gaps, and boundaries and dirt, and can spread aside to make room. A co-reactant can also change it, as by hydrolysing a silane's remaining ligands. So these numbers don't say whether a real film grows. No barrier in a layer has been checked against a measurement. Forty cases on layers were searched again, from another seed and with twice the effort. In r²SCAN+rVV10, 76 bound states moved by 0.06 eV on average (5% of the binding), and three were lower by 0.2 to 0.9 eV. 126 reactions' tops moved by 0.15 eV (13% of their mean distance from the gas's level): 12 were lower by 0.2 to 1.3 eV, and 14 higher by 0.2 to 1.0. So the fastest rate at 250 °C moved over a hundredfold on 17 of 75 faces. Both searches share their potentials and their rules for sites, and can miss the same path. These are calculated steps on ideal slabs, and no forecast of whether or where a film grows, even where the methods agree. A rule that we built on such steps called 22 of 50 published cases of selective deposition rightly (44%), where always saying “no selectivity” gets 25. Our TaN(100) has only three planes, which may be too few. "], "members": [{"member": "Hf(NMe₂)₄ [tetrakis(dimethylamido)hafnium]", "r²SCAN+rVV10": -0.73, "rev-vdW-DF2": -0.61, "optB88-vdW": -0.92}, {"member": "MoCl₅ [molybdenum pentachloride]", "note": "It's held by a transfer of charge, with no bond, and so this depends on its coverage.", "r²SCAN+rVV10": -1.55, "rev-vdW-DF2": -1.16, "optB88-vdW": -1.43}]}, {"quantity": "the energy of the fastest reaction's top on the full layer, from the reactants, in eV", "methods_and_checks": ["Plane-wave PAW DFT on slabs in the DFT code. Learned potentials proposed the structures, r²SCAN+rVV10 converged them, and any other method is a single point on those. Energies have no zero-point terms. Each member has the fastest of its searched reactions, by transition-state theory at 250 °C and 10 Pa, so the sort can change along the series. A product can fall back until its by-product leaves, or until a further step uses it up, which is assumed to take a second. An H atom that splits off an arriving molecule on a metal is assumed not to return. The layer is one packing in a small periodic cell, on an ideal slab, and a missing molecule repeats in every cell. A real layer has a range of gaps, and boundaries and dirt, and can spread aside to make room. A co-reactant can also change it, as by hydrolysing a silane's remaining ligands. So these numbers don't say whether a real film grows. No barrier in a layer has been checked against a measurement. Forty cases on layers were searched again, from another seed and with twice the effort. In r²SCAN+rVV10, 76 bound states moved by 0.06 eV on average (5% of the binding), and three were lower by 0.2 to 0.9 eV. 126 reactions' tops moved by 0.15 eV (13% of their mean distance from the gas's level): 12 were lower by 0.2 to 1.3 eV, and 14 higher by 0.2 to 1.0. So the fastest rate at 250 °C moved over a hundredfold on 17 of 75 faces. Both searches share their potentials and their rules for sites, and can miss the same path. These are calculated steps on ideal slabs, and no forecast of whether or where a film grows, even where the methods agree. A rule that we built on such steps called 22 of 50 published cases of selective deposition rightly (44%), where always saying “no selectivity” gets 25. Our TaN(100) has only three planes, which may be too few. "], "members": [{"member": "Hf(NMe₂)₄ [tetrakis(dimethylamido)hafnium]", "note": "Hf(NMe₂)₄ → C₈H₂₃HfN₄* + H*, by C–H scission, on the face's metal atoms.", "r²SCAN+rVV10": 1.5, "rev-vdW-DF2": 1.67, "optB88-vdW": 1.29}, {"member": "MoCl₅ [molybdenum pentachloride]", "note": "MoCl₅ → MoCl₄* + Cl*. Its top is a constrained structure, and no saddle. Somewhere on its path other bonds changed too, or an inhibitor was pushed up.", "r²SCAN+rVV10": -1.14, "rev-vdW-DF2": -0.68, "optB88-vdW": -0.98}]}, {"quantity": "the whole precursor's adsorption energy on the layer with one molecule missing, in eV", "methods_and_checks": ["Plane-wave PAW DFT on slabs in the DFT code. Learned potentials proposed the structures, r²SCAN+rVV10 converged them, and any other method is a single point on those. Energies have no zero-point terms. Each member has the fastest of its searched reactions, by transition-state theory at 250 °C and 10 Pa, so the sort can change along the series. A product can fall back until its by-product leaves, or until a further step uses it up, which is assumed to take a second. An H atom that splits off an arriving molecule on a metal is assumed not to return. The layer is one packing in a small periodic cell, on an ideal slab, and a missing molecule repeats in every cell. A real layer has a range of gaps, and boundaries and dirt, and can spread aside to make room. A co-reactant can also change it, as by hydrolysing a silane's remaining ligands. So these numbers don't say whether a real film grows. No barrier in a layer has been checked against a measurement. Forty cases on layers were searched again, from another seed and with twice the effort. In r²SCAN+rVV10, 76 bound states moved by 0.06 eV on average (5% of the binding), and three were lower by 0.2 to 0.9 eV. 126 reactions' tops moved by 0.15 eV (13% of their mean distance from the gas's level): 12 were lower by 0.2 to 1.3 eV, and 14 higher by 0.2 to 1.0. So the fastest rate at 250 °C moved over a hundredfold on 17 of 75 faces. Both searches share their potentials and their rules for sites, and can miss the same path. These are calculated steps on ideal slabs, and no forecast of whether or where a film grows, even where the methods agree. A rule that we built on such steps called 22 of 50 published cases of selective deposition rightly (44%), where always saying “no selectivity” gets 25. Our TaN(100) has only three planes, which may be too few. "], "members": [{"member": "Hf(NMe₂)₄ [tetrakis(dimethylamido)hafnium]", "r²SCAN+rVV10": -0.97, "rev-vdW-DF2": -0.83, "optB88-vdW": -1.15}, {"member": "MoCl₅ [molybdenum pentachloride]", "r²SCAN+rVV10": -4.17, "rev-vdW-DF2": -3.1, "optB88-vdW": -3.68}]}, {"quantity": "the energy of the fastest reaction's top on the layer with one molecule missing, from the reactants, in eV", "methods_and_checks": ["Plane-wave PAW DFT on slabs in the DFT code. Learned potentials proposed the structures, r²SCAN+rVV10 converged them, and any other method is a single point on those. Energies have no zero-point terms. Each member has the fastest of its searched reactions, by transition-state theory at 250 °C and 10 Pa, so the sort can change along the series. A product can fall back until its by-product leaves, or until a further step uses it up, which is assumed to take a second. An H atom that splits off an arriving molecule on a metal is assumed not to return. The layer is one packing in a small periodic cell, on an ideal slab, and a missing molecule repeats in every cell. A real layer has a range of gaps, and boundaries and dirt, and can spread aside to make room. A co-reactant can also change it, as by hydrolysing a silane's remaining ligands. So these numbers don't say whether a real film grows. No barrier in a layer has been checked against a measurement. Forty cases on layers were searched again, from another seed and with twice the effort. In r²SCAN+rVV10, 76 bound states moved by 0.06 eV on average (5% of the binding), and three were lower by 0.2 to 0.9 eV. 126 reactions' tops moved by 0.15 eV (13% of their mean distance from the gas's level): 12 were lower by 0.2 to 1.3 eV, and 14 higher by 0.2 to 1.0. So the fastest rate at 250 °C moved over a hundredfold on 17 of 75 faces. Both searches share their potentials and their rules for sites, and can miss the same path. These are calculated steps on ideal slabs, and no forecast of whether or where a film grows, even where the methods agree. A rule that we built on such steps called 22 of 50 published cases of selective deposition rightly (44%), where always saying “no selectivity” gets 25. Our TaN(100) has only three planes, which may be too few. "], "members": [{"member": "Hf(NMe₂)₄ [tetrakis(dimethylamido)hafnium]", "note": "Hf(NMe₂)₄ → C₈H₂₃HfN₄* + H*, by C–H scission, on the face's metal atoms.", "r²SCAN+rVV10": 0.19, "rev-vdW-DF2": 0.43, "optB88-vdW": 0.06}, {"member": "MoCl₅ [molybdenum pentachloride]", "note": "MoCl₅ → MoCl₄* + Cl*. It's taken to have no barrier, which DFT didn't test. Somewhere on its path other bonds changed too, or an inhibitor was pushed up."}]}]}